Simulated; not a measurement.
{"film": "amorphous In–Ga–Zn oxide (In:Ga:Zn = 2:1:1)", "defect": "one added H", "method": "Plane-wave PAW DFT in VASP 6.6.1, with the potentials In_d, Ga_d_GW, Zn, O and H, at 450 eV, in a periodic amorphous cell of about 72 metal atoms, made self-consistent at the one k-point (¼, ¼, ¼). Each run begins with a rough one in PBEsol, which in a charged cell gives a BRMIX warning, as it starts from neutral atoms. Every run is a single point at a structure that r²SCAN relaxed in our DFT code, in a cell that a learned potential had quenched. A defect's structure is a minimum from a search about one site. It needn't be the lowest there, nor its charge the stable one. The cell has one defect for about 100 O, and a uniform background cancels any charge. Its O are matched to the perfect film's by the least movement, which also names any vacant site, and a distance from the defect is from the nearest of that site and its H. r²SCAN and LAK are meta-GGAs, and HSE06 is a screened hybrid. A shift is a core electron's binding energy, as XPS sees it, less its element's mean in the perfect cell. An initial-state shift has no hole, and is that of the depth of r²SCAN's 1s level, for the metals too. A shift with the hole comes from the cost in total energy of taking an electron from one atom's O 1s, In 3d, Ga 2p or Zn 2p shell and out of the cell, while the valence electrons relax, without spin, and the atoms and the other core electrons are held. That cost less the 1s level's depth is set against its mean over eight O, or two atoms of that metal, drawn at random from the perfect cell, and the difference is added to the initial-state shift. A defect's cell is aligned with the perfect one on the levels of the half of the atoms that lie furthest from the defect. The atoms described are any hydroxyl's O, the nearest metal to any H on metal and, where electrons are trapped, the nearby metal or pair of metals whose spheres gain most s electrons in r²SCAN. Beside an H, those must also match the metals that hold the electrons in our DFT code. If that leaves no O or no metal, the most changed one is added, which is that within 4 Å whose 1s level the defect moves most, up or down. In, Ga and Zn count as bonded to O within 2.65, 2.35 and 2.5 Å, and to H within 2.45, 2.2 and 2.25, and H to O within 1.3.", "film's_making": "The film is modelled by 8 cubic, periodic and stoichiometric cells of 171 atoms, with no surface and no hydrogen of their own. A learned potential cooled each from a melt, at 10 K/ps from 1,900 to 700 K, at no pressure. r²SCAN relaxed the cells to zero pressure, though a cube keeps a shear stress of about 1 GPa, and aged them: it put a vacancy (neutral, and +2) or a proton at each O, or a hydride beside each metal atom, relaxed, undid that and relaxed again, and kept any form that was over 0.04 eV lower with no O–O or metal–metal bond. A wider search can still find lower ones. A sputtered or ALD film isn't made so, and its structure may differ.", "known_errors": "An initial-state shift can have the wrong sign beside a defect: in our first 450 or so defects, r²SCAN's hole added 0.4 to 1.0 eV at a hydroxyl, and took 0.3 to 1.0 eV from a metal with trapped electrons, 0.2 ± 0.1 from a hydride's metal and 0.1 ± 0.2 from an O beside a vacancy. Beside a charged defect that was alone, with no free carriers, the shifts would be roughly 0.2 eV higher for each positive charge and lower for each negative one, which can be 100% of them, and that isn't added. The few drawn atoms leave the zero of the shifts with a hole unsure by about 0.04 eV, or 8% of a shift of 0.5 eV. In five defects' cells, a cutoff of 600 eV or four k-points moved r²SCAN's shifts by at most 0.01 eV, or 2% of their mean size. Between gases, such shifts were within about 5% of those of PySCF with all electrons, though each metal had only two or three gases. No larger cell was tried, and no second code has repeated a film.", "lab_check": "Against hydroxyls' measured O 1s shifts in eight crystalline hydroxides and oxyhydroxides, r²SCAN's were 14% (0.16 eV) off on average, mostly too small, which passes our bar of 25%. LAK's and HSE06's were 12% off. In amorphous InGaZnO₄, ZnGa₂O₄ and ZnAl₂O₄, seven separations of O 1s from a metal's line, less the same in that metal's own oxide, were 92% (0.23 eV) off in r²SCAN, which misses that bar, though the sources themselves scatter by 0.1 to 0.3 eV. The shifts of metal–metal bonds in GaSe and InSe had the right sign and were 33% too small, but are too few for a test. No shift at a vacancy or a hydride was checked.", "series": "XPS shifts: added H atoms in amorphous In–Ga–Zn oxide (In:Ga:Zn = 2:1:1)", "cell": {"name": "cell 3, site 80", "atoms_with_no_defect": "In36 Ga18 Zn18 O99", "side_Å": 13.0, "film's_density_g/cm³": 6.1}, "charge": "+1", "hydrogen_is": "a hydroxyl", "atoms_within_4_Å_of_the_defect_or_described_below,_by_their_numbers_in_this_cell,_xyz_in_Å": "H 171: 0.00 0.00 0.00; O 167: -0.30 0.74 0.54; O 77: 0.32 -0.24 -2.53; O 117: -2.20 -1.34 0.22; In 7: -2.57 0.69 0.31; In 23: -0.30 2.63 -0.52; In 9: -0.21 0.35 2.76; O 145: -1.90 1.54 -1.64; O 80: 2.85 -0.84 -0.70; O 130: -0.24 -1.77 2.55; O 158: 1.85 0.56 2.56; In 35: 1.58 -1.95 -2.02; O 104: 1.76 2.41 -1.52; Ga 50: -1.93 -2.09 1.89; Ga 48: 1.33 1.24 -2.96; O 83: -2.34 0.25 2.56; O 93: -0.56 -3.06 -1.59; In 24: 3.18 -0.48 1.36; Ga 53: -2.34 -2.49 -1.25; O 137: -2.06 2.94 0.68; In 1: -1.57 0.02 -3.37; O 97: 0.80 3.52 1.06; O 106: 2.42 -2.42 1.78", "atoms": [{"line": "O 1s of atom 167", "is": "a hydroxyl's O", "neighbours_(and_how_many_O_each_metal_has)": "In at 2.17 Å (6 O), In at 2.25 Å (6 O), In at 2.29 Å (6 O); H at 0.967 Å", "from_the_defect_Å": 0.97, "in_the_perfect_film": "In at 2.07 Å (6 O), In at 2.09 Å (6 O), In at 2.11 Å (6 O)", "moved_from_there_Å": 0.1, "initial-state_shift_in_r²SCAN_eV": 1.3, "of_which_the_change_from_the_perfect_film_eV": 1.89, "shift_with_the_hole_eV": {"r²SCAN": 2.21, "LAK": 2.38, "HSE06": 2.23}}, {"line": "In 3d of atom 7", "is": "the most changed metal within 4 Å", "neighbours": "O at 2.03, 2.06, 2.23, 2.29, 2.31 and 2.35 Å; nearest metal Zn at 2.99 Å", "from_the_defect_Å": 2.68, "in_the_perfect_film": "O at 2.05, 2.06, 2.11, 2.24, 2.41 and 2.45 Å; nearest metal In at 3.01 Å", "moved_from_there_Å": 0.12, "initial-state_shift_in_r²SCAN_eV": 0.16, "of_which_the_change_from_the_perfect_film_eV": 0.42, "shift_with_the_hole_eV": {"r²SCAN": 0.28, "LAK": 0.27, "HSE06": 0.25}}], "other_atoms_within_4_Å": {"columns": "the atom (and its neighbours), its distance from the defect in Å, its initial-state shift in r²SCAN, and the change in that from the perfect film, in eV", "rows": ["O 77 (In2Ga) 2.56 0.61 0.17", "O 117 (InGa2) 2.59 0.14 0.36", "In 23 (6 O) 2.70 0.28 0.36", "In 9 (6 O) 2.79 -0.33 0.28", "O 145 (In4) 2.95 0.34 0.19", "O 80 (In2Ga) 3.05 0.30 0.01", "O 130 (In2Ga) 3.11 0.11 0.10", "O 158 (In3) 3.20 -0.13 -0.03", "In 35 (6 O) 3.22 0.52 0.03", "O 104 (In2Ga2) 3.34 0.81 0.07", "Ga 50 (4 O, was 5 O) 3.41 0.18 0.18", "Ga 48 (4 O) 3.47 0.18 0.06", "O 83 (In2Ga, was In2Ga2) 3.48 0.10 0.20", "O 93 (In2Ga2) 3.49 0.29 0.01", "In 24 (5 O) 3.49 -0.13 0.01", "Ga 53 (4 O) 3.64 0.02 0.12", "O 137 (In3Ga) 3.65 0.42 0.25", "In 1 (5 O) 3.71 0.37 0.13", "O 97 (In3) 3.77 0.03 0.09", "O 106 (In3) 3.86 -0.40 0.10"]}, "initial-state_shifts_in_r²SCAN_of_the_cell's_98_O_other_than_a_hydroxyl's": {"mean_change_from_the_perfect_film_of_the_12_within_4_Å_eV": 0.13, "greatest_eV": {"here": 0.93, "at_the_same_sites_in_the_perfect_film": 0.96}, "number_over_+0.8_eV": {"here": 2, "at_the_same_sites_in_the_perfect_film": 1}}, "rough_addition_to_the_shifts_beside_the_defect_if_it_were_alone,_with_no_background_or_free_carriers,_as_a_point_charge_in_the_film's_calculated_static_permittivity_eV": 0.19, "mean_seconds_for_one_hole_on_16_vCPUs,_with_the_last_two_starting_from_r²SCAN's_orbitals": {"the start in PBEsol": 228, "r²SCAN": 352, "LAK": 446, "HSE06": 2858}, "run_times": ["r²SCAN ground state, with core levels and field gradients, in VASP, 2 runs (171 to 172 atoms): 593 to 623 s each on 16 vCPUs (Intel Xeon).", "single points with a core hole in r²SCAN, then LAK, then HSE06, in VASP, 2 runs (172 atoms): 2,834 to 4,937 s each on 16 vCPUs (AMD EPYC, Intel Xeon).", "LAK ground state, with core levels and field gradients, in VASP (172 atoms): 775 s on 16 vCPUs (AMD EPYC).", "HSE06 ground state, with core levels and field gradients, in VASP (172 atoms): 3,464 s on 16 vCPUs (AMD EPYC)."]}